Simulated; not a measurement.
{"formula": "Y2Mo3O12", "space_group": "P-42_1m", "property": "point defect", "of": {"defect": "interstitial Y"}, "method": {"name": "HSE06 supercell at one k-point, with the atoms held where r²SCAN left them after a search in PBEsol, and corrected for its size", "program": "VASP 6.6.1, with our DFT code for the band gap and the permittivities, and pydefect 0.10.1 for the correction"}, "notes": ["Charges from +3 to −1 were calculated, in a supercell of 68 atoms whose images lie 10.4 Å apart. There, at one mean-value k-point, away from Γ, VASP relaxed 15 defect structures with PBEsol, and then, with r²SCAN, the best at each charge that the defect held. A relaxation stops, often at its first step in the second functional, once it is predicted to gain under 4 meV more in the first or 8 meV in the second, and that gain is counted. One that runs out of steps may have up to 50 meV left. The size correction (after Kumagai and Oba) uses a static permittivity of 8.0 to 8.3 by axis.", "Only its likeliest places were calculated, so a lower one may have been missed.", "The remaining notes are on the crystal's structure and ground state.", "A real form can lie above another if it is made at high pressure or temperature. DFT can also misrank two forms, as r²SCAN puts rutile above anatase, and hcp Co above bcc.", "In a wide-gap oxide of Ti, V, Nb, Ta, Mo or W, the gap in r²SCAN is typically 0 to 15% below the measured edge of absorption, by our tests."], "caution": "Some of these results are doubtful; see the notes after them.", "structure": {"cell": {"a": 7.366, "c": 10.569}, "sites": [["Y", "4e", 0.1865, 0.6865, 0.2615], ["Mo", "2a", 0, 0, 0], ["Mo", "4e", 0.2069, 0.7069, 0.6444], ["O", "4e", 0.1946, 0.6946, 0.4789], ["O", "4e", 0.3734, 0.8734, 0.6904], ["O", "8f", 0.0045, 0.225, 0.704], ["O", "8f", 0.0407, 0.8095, 0.0967]], "relaxed_in": "r²SCAN", "starting_structure": "a calculated one from the Materials Project"}, "values": {"stable_charges": null, "transition_levels": null}, "ground_state": {"method": "r²SCAN", "program": "our DFT code", "energy_above_hull_meV_per_atom": 8, "magnetic_order": "none"}, "notes_on_the_results": {"notes": ["VASP then ran HSE06 on four of the defect's structures and on the perfect cell, with the atoms held. Those are the states that were stable in r²SCAN or might become so, and the hybrid hasn't tested any other charge. The valence-band top is the perfect cell's highest level, moved by r²SCAN's step from its k-point to the true top, and the gap of 5.0 eV is HSE06's by our DFT code.", "Its levels in HSE06 aren't settled, since not every run finished soundly.", "Counting from the valence-band top, the study from r²SCAN's energies, in the same gap, has (+3/+2) at 3.56 eV; (+2/+1) at 4.29 eV; (+1/0) at 4.35 eV.", "These further numbers aren't settled. By HSE06's own states, at +3, +2 and +1, (+3/+2) lies 1.54 eV below the conduction-band bottom, and (+2/+1) lies 0.87 eV below the conduction-band bottom.", "The remaining notes are on the crystal's structure and ground state.", "The crystal lies 8 meV per atom above another structure of this formula, one built by analogy with a form of Sm₂Mo₃O₁₂, in space group C2/c."], "on_the_method": {"known_error": "This sort of defect wasn't checked systematically, but donors' levels deeper than 0.1 eV were 0.3 eV from measured ones on average, and anion vacancies' 0.5 eV."}}, "run_times": {"this_property": ["Our DFT code, r²SCAN single point (34 atoms, 3×3×3 k-mesh): 24 s on 4 vCPUs (Intel Xeon).", "Our DFT code, HSE06 single point with band energies (34 atoms, 8 k-points, bands at 1 k-point): 2.3 min on 16 vCPUs (Intel Xeon).", "Our DFT code, r²SCAN single point with band energies (34 atoms, 32 k-points, bands at 4 k-points): 42 s on 4 vCPUs (Intel Xeon).", "Our DFT code, r²SCAN DFPT Γ-point phonons, permittivity and Born charges with their ground state (34 atoms, 3×3×3 k-mesh, further k-points of its own for the field's response): 1.7 min on 16 vCPUs (AMD EPYC).", "pydefect, finite-size charge corrections, 18 runs: 2 to 3 s each on 4 vCPUs, summing to 41 s.", "Its runs, timed or not, include those on the perfect crystal, and the semilocal search for the defect's structures."]}}